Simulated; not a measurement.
{"formula": "HfCuAu2", "space_group": "Pmmn", "property": "Mössbauer parameters", "of": {"nucleus": "197Au"}, "method": {"name": "r²SCAN", "program": "dft", "known_error": "Those of linear gold(I) were 11 to 38% too small, and those of square-planar gold(III) up to 1.9 mm/s off, most of all where the measured one is near zero."}, "notes": ["Spin–orbit coupling is left out, which can move the gradients at and beside Hf and Au. In our tests it moved some heavy elements' by next to nothing, and Bi's in Bi₂Se₃ by over half.", "The line was fitted to shifts from −1.47 to +2.45 mm/s, so one outside that range may be further off."], "values": {"sites": {"Au": {"isomer_shift_mm_per_s": null, "quadrupole_splitting_mm_per_s": 0.99, "Vzz_1e21_V_per_m2": 9.33, "asymmetry": 0.16, "Vzz_axis": "at 33° to its shortest bond (to Hf)"}}}, "structure": {"origin_choice": 2, "cell": {"a": 4.698, "b": 6.001, "c": 4.753}, "sites": [["Hf", "2a", 0.25, 0.25, 0.1632], ["Cu", "2b", 0.25, 0.75, 0.1772], ["Au", "4e", 0.25, 0.5065, 0.6777]], "relaxed_in": "r²SCAN", "starting_structure": "a calculated one from the Open Quantum Materials Database"}, "ground_state": {"method": "r²SCAN", "program": "dft", "energy_above_hull_meV_per_atom": 42, "magnetic_order": "none"}, "notes_on_the_results": {"notes": ["The parameters are for atoms at rest. Velocities are for the γ ray of 77.3 keV. The splitting has the sign of eQVzz, for the ground level's tabulated quadrupole moment Q of +547 mb (Stone, IAEA, INDC(NDS)-0833, 2021).", "At Au the isomer shift comes out as +4.44 mm/s.", "By Löwdin's projections in the DFT code, Au's d orbitals hold 9.57 electrons, and dxy + dx²−y² − (dxz + dyz)/2 − dz² is −0.02, with z along the axis of Vzz. These counts move charge from anions to cations, so they compare only between sites with like neighbours, and to about 0.03 electron. A positive imbalance makes Vzz more positive, but uneven p orbitals, which aren't counted, often outweigh it.", "The isomer shift is against a source in Pt, from the density at the nucleus by a straight line that is fitted to the measured shifts of 12 sites. It misses those by nearly a fifth of their range, so the shift isn't given as a value."]}, "run_times": {"this_property": ["r²SCAN single point with electric field gradients (8 atoms, 2,880 k-points): 1.7 min on 4 vCPUs (Intel Xeon).", "r²SCAN single point with electric field gradients on a coarser k-mesh as a check (8 atoms, 1,400 k-points): 2.0 min on 4 vCPUs (Intel Xeon).", "r²SCAN single point (8 atoms, 640 k-points): 54 s on 4 vCPUs (AMD EPYC).", "Together these used 19 vCPU-minutes."]}}